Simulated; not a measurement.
{"property": "core-level binding energies and their shifts (XPS)", "surface": "Mo(110), with half a layer of O in threefold hollows (2×1)", "species": "BuPO3H2 (butylphosphonic acid), after a reaction on the surface. It is split into C4H10O3P (bonded to the surface's Mo) and H (bonded to the surface's O). Within the adsorbate 1 O–H bond opened. Within the slab 1 Mo–O bond opened.", "structure_from": "r²SCAN+rVV10 in our DFT code relaxed it, after a search with a learned potential. That search was for the whole adsorbate and met this product on the way, so other products may lie lower, and the barrier to it wasn't calculated. In that functional it lies at -2.72 eV from the clean slab and the free adsorbate.", "series": ["Core levels of the products of the adsorption of butyl compounds, BuX, on Mo(110), with half a layer of O in threefold hollows (2×1), changing the head group X", "Core levels of the products of the adsorption of BuPO3H2 on metals with adsorbed O, changing the metal, with its usual cover of O", "Core levels of the products of the adsorption of BuPO3H2 on the metals, nitrides and oxides that meet in selective deposition, changing the surface"], "slab": "The slab was cut from the bulk crystal, with 4 atomic layers. The lowest 2 are held at the bulk's places. Its pattern was then repeated in a wider cell. Here its cell has 104 Mo, 16 O, 4 C, P and 11 H in all, on 1.82 nm², which makes 0.55 of the added species per nm². The pattern of O is borrowed from W(110).", "definition": "A binding energy is the energy that takes one electron out of that atom's core shell, with the other electrons relaxed and the nuclei held, as in the main line of an X-ray photoelectron spectrum (XPS). It counts from the Fermi level. For a shift from a gas, the clean face's work function is added. A shift is this line less the other, so that a positive one is a higher binding energy. Its initial-state part is the change in the depth of the shell's Kohn–Sham level without a hole, and its final-state part is the rest, which is negative where the hole is better screened. Satellites, multiplets and vibrations are left out.", "method": "Plane-wave PAW DFT in VASP 6.6.1, in r²SCAN, RPBE and PBEsol, all on that one structure, with a cutoff of 450 eV, real-space projectors, Gaussian smearing of 0.15 eV, a shifted 3×3 mesh, and the Coulomb kernel cut off across the vacuum. The PAW files are Mo_sv, O, C, P_GW and H. Each energy is the difference of two self-consistent total energies, with and without the hole (ΔSCF). The hole is spherical and has no spin, and the rest of the core is frozen. The runs have no spin. The electron goes to the Fermi level. Our own classical correction, for a charge and its mirror image with the calculated dipole, takes out the repulsion of the hole's periodic images. Charges are Bader's, from critic2, and count the hole's own. They're only a rough guide to a shift, since a hole makes its atom's basin swell, and the border between two atoms of one element moves easily. So a species' gain of Bader electrons overstates what the hole draws from the slab, most of all where its atom is bonded to the surface. A bond here is a distance within about 0.4 Å of the sum of two covalent radii.", "scale": "The calculation gives only differences, so each functional is made to match one measured line of each element, which no shift depends on: P 2p3/2 at 137.04 eV in PH3 gas (our estimate from the 136.87 eV of Perry et al., 1974, on a later calibration); O 1s at 539.9 eV in H2O gas (as given by Ozaki et al., 2016); C 1s at 290.84 eV in CH4 gas (as given by Wang and Chong, 2025); Mo 3d5/2 at 227.9 eV from the Fermi level in molybdenum (as given by the X-Ray Data Booklet).", "known_errors": "Our lab check was on faces of metals, clean and with atoms or small molecules. r²SCAN missed 19 measured shifts of the substrate's own top atoms by 0.07 eV on average, or 20% of their mean size (RPBE by 0.06 eV and PBEsol by 0.06 eV), and by 0.1 at most, and had the right sign in 15 of the 15 of 0.2 eV or more. It missed 34 binding energies by 0.20 eV on average, or 0.05% (RPBE by 0.26 eV and PBEsol by 0.27 eV), and by 0.7 at most. In a change of those from one species or surface to another it missed by 0.29 eV, or 23% of the changes' mean size. That met our own marks. It had no case like this one, with such a species on this sort of substrate, so these values' errors may be larger. On the molecules by which we chose the PAW files, r²SCAN's shifts differed on average from those of all-electron PySCF, whose whole core relaxes, by 0.25 eV for P (7%; 6 molecules; 0.10 eV in the final-state part alone), 0.03 eV for O (2%; 8 molecules; 0.05 eV in the final-state part alone), 0.05 eV for C (1%; 10 molecules; 0.03 eV in the final-state part alone) and 0.17 eV for Mo (3%; 4 molecules; 0.04 eV in the final-state part alone). In tests on Al, Cu or Ru, a line moved by 0.02 eV on average and 0.07 at most with the holes twice as far apart, at the same coverage (6 holes, in PBEsol); by 0.01 eV on average and 0.02 at most with a finer k-mesh (6 holes, in PBEsol); by 0.04 eV on average and 0.14 at most with a cutoff of 600 eV and exact projectors (6 holes, in r²SCAN). At the top of a tall species the holes' distance moved one by 0.11 eV. No thicker slab of a metal was tested. No shift of a surface species from a free molecule was checked against measurements, and such a one also has the error of the face's vacuum level. The lines are for this coverage, and include the field of the species in the other cells. In three PBEsol tests outside metals, a quarter of the coverage moved a line by 0.14 to 0.37 eV, or 14 to 27% of the species' change to the vacuum level. A line also depends on its structure: bonds 0.02 Å shorter moved one molecule's Hf 4f by 0.22 eV.", "substrate": {"about": "Its own lines are of a hole in a supercell of 64 atoms of the bulk crystal, at the slab's calculated lattice. The scales' crystals have lattices of their own, so even a pure metal's line can differ a little from the one that sets its scale.", "binding_energy_eV": {"Mo 3d5/2": {"r²SCAN": 227.9, "RPBE": 227.9, "PBEsol": 227.9}}, "clean_face's_work_function_eV": {"r²SCAN": 5.09, "RPBE": 4.9, "PBEsol": 5.16}, "work_function_with_the_species_in_r²SCAN_eV": 4.57}, "lines": [{"line": "P 2p3/2", "atom": "P1", "which_is": "P in C4H10O3P, bonded to 3 O and C", "atoms_like_it_with_itself": 1, "bond_lengths_ang": {"O": [1.53, 1.55, 1.57], "C": [1.77]}, "height_over_the_clean_face's_outermost_heavy_atom_ang": 1.7, "binding_energy_eV": {"r²SCAN": 133.57, "RPBE": 133.4, "PBEsol": 133.31}, "shifts": [{"from": "free BuPO3H2's P bonded to 3 O and C", "eV": {"r²SCAN": -0.59, "RPBE": -0.68, "PBEsol": -0.56}, "initial-state_part_in_r²SCAN_eV": 1.66, "final-state_part_in_r²SCAN_eV": -2.25}], "in_r²SCAN": {"bader_charge_without_and_with_the_hole_e": [3.44, 2.73], "species'_gain_of_bader_electrons_with_the_hole": 0.37, "correction_for_the_hole's_images_already_included_eV": -0.04}}, {"line": "O 1s", "atom": "O2", "which_is": "O in C4H10O3P, bonded to P, and to 2 Mo of the surface", "atoms_like_it_with_itself": 1, "bond_lengths_ang": {"P": [1.55], "surface Mo": [2.16, 2.25]}, "height_over_the_clean_face's_outermost_heavy_atom_ang": 0.7, "binding_energy_eV": {"r²SCAN": 531.77, "RPBE": 531.72, "PBEsol": 531.88}, "shifts": [{"from": "free BuPO3H2's O bonded to P", "eV": {"r²SCAN": 0.14, "RPBE": 0.01, "PBEsol": 0.22}, "initial-state_part_in_r²SCAN_eV": 3.0, "final-state_part_in_r²SCAN_eV": -2.86}], "in_r²SCAN": {"bader_charge_without_and_with_the_hole_e": [-1.44, -0.88], "species'_gain_of_bader_electrons_with_the_hole": 0.38, "correction_for_the_hole's_images_already_included_eV": -0.02}}, {"line": "C 1s", "atom": "C3", "which_is": "C in C4H10O3P, bonded to 2 H, C and P", "atoms_like_it_with_itself": 1, "bond_lengths_ang": {"H": [1.09, 1.1], "C": [1.53], "P": [1.77]}, "height_over_the_clean_face's_outermost_heavy_atom_ang": 2.8, "binding_energy_eV": {"r²SCAN": 285.26, "RPBE": 285.35, "PBEsol": 285.31}, "shifts": [{"from": "free BuPO3H2's C bonded to 2 H, C and P", "eV": {"r²SCAN": -0.49, "RPBE": -0.53, "PBEsol": -0.45}, "initial-state_part_in_r²SCAN_eV": 1.05, "final-state_part_in_r²SCAN_eV": -1.54}], "in_r²SCAN": {"bader_charge_without_and_with_the_hole_e": [-0.63, -1.4], "species'_gain_of_bader_electrons_with_the_hole": 0.26, "correction_for_the_hole's_images_already_included_eV": -0.14}}, {"line": "O 1s", "atom": "O4", "which_is": "O in C4H10O3P, bonded to P, and to Mo of the surface", "atoms_like_it_with_itself": 1, "bond_lengths_ang": {"P": [1.53], "surface Mo": [2.16]}, "hydrogen_bonds": ["accepted from O, 1.88 Å from the H"], "height_over_the_clean_face's_outermost_heavy_atom_ang": 0.9, "binding_energy_eV": {"r²SCAN": 531.53, "RPBE": 531.48, "PBEsol": 531.63}, "shifts": [{"from": "free BuPO3H2's O bonded to P", "eV": {"r²SCAN": -0.09, "RPBE": -0.23, "PBEsol": -0.04}, "initial-state_part_in_r²SCAN_eV": 2.57, "final-state_part_in_r²SCAN_eV": -2.66}], "in_r²SCAN": {"bader_charge_without_and_with_the_hole_e": [-1.47, -0.88], "species'_gain_of_bader_electrons_with_the_hole": 0.34, "correction_for_the_hole's_images_already_included_eV": -0.02}}, {"line": "O 1s", "atom": "O5", "which_is": "O in C4H10O3P, bonded to H and P", "atoms_like_it_with_itself": 1, "bond_lengths_ang": {"H": [0.98], "P": [1.57]}, "hydrogen_bonds": ["donated to O, 1.90 Å from the H"], "height_over_the_clean_face's_outermost_heavy_atom_ang": 2.5, "binding_energy_eV": {"r²SCAN": 533.39, "RPBE": 533.34, "PBEsol": 533.34}, "shifts": [{"from": "free BuPO3H2's O bonded to H and P", "eV": {"r²SCAN": -1.0, "RPBE": -1.06, "PBEsol": -0.95}, "initial-state_part_in_r²SCAN_eV": 1.07, "final-state_part_in_r²SCAN_eV": -2.07}], "in_r²SCAN": {"bader_charge_without_and_with_the_hole_e": [-1.46, -0.87], "species'_gain_of_bader_electrons_with_the_hole": 0.33, "correction_for_the_hole's_images_already_included_eV": -0.07}}, {"line": "C 1s", "atom": "C6", "which_is": "C in C4H10O3P, bonded to 2 H and 2 C", "atoms_like_it_with_itself": 2, "bond_lengths_ang": {"H": [1.1, 1.1], "C": [1.52, 1.52]}, "height_over_the_clean_face's_outermost_heavy_atom_ang": 3.9, "binding_energy_eV": {"r²SCAN": 285.06, "RPBE": 285.25, "PBEsol": 285.1}, "shifts": [{"from": "free BuPO3H2's C bonded to 2 H and 2 C (the mean of 2 such atoms, at 290.74 eV in r²SCAN, which lie from 290.71 to 290.77)", "eV": {"r²SCAN": -0.59, "RPBE": -0.53, "PBEsol": -0.54}, "initial-state_part_in_r²SCAN_eV": 0.5, "final-state_part_in_r²SCAN_eV": -1.09}], "in_r²SCAN": {"bader_charge_without_and_with_the_hole_e": [0.05, -1.06], "species'_gain_of_bader_electrons_with_the_hole": 0.17, "range_of_the_like_atoms'_initial-state_shifts_from_this_one_eV": [0.0, 0.26], "correction_for_the_hole's_images_already_included_eV": -0.32}}, {"line": "C 1s", "atom": "C7", "which_is": "C in C4H10O3P, bonded to 3 H and C", "atoms_like_it_with_itself": 1, "bond_lengths_ang": {"H": [1.09, 1.09, 1.09], "C": [1.52]}, "height_over_the_clean_face's_outermost_heavy_atom_ang": 4.1, "doubt": "With a hole in every cell the work function is under 2 eV, so the species probably draws too many electrons. In one such test, putting the holes twice as far apart cut those by 30%, and the line by 0.11 eV.", "binding_energy_eV": {"r²SCAN": 284.99, "RPBE": 285.22, "PBEsol": 285.05}, "shifts": [{"from": "free BuPO3H2's C bonded to 3 H and C", "eV": {"r²SCAN": -0.54, "RPBE": -0.46, "PBEsol": -0.45}, "initial-state_part_in_r²SCAN_eV": 0.49, "final-state_part_in_r²SCAN_eV": -1.03}], "in_r²SCAN": {"bader_charge_without_and_with_the_hole_e": [-0.03, -1.1], "species'_gain_of_bader_electrons_with_the_hole": 0.16, "correction_for_the_hole's_images_already_included_eV": -0.38}}, {"line": "Mo 3d5/2", "atom": "Mo8", "which_is": "surface Mo bonded to 10 Mo, and to O of the species", "atoms_like_it_with_itself": 1, "bond_lengths_ang": {"Mo": "2.55 to 3.21", "species O": [2.16]}, "height_over_the_clean_face's_outermost_heavy_atom_ang": -1.2, "binding_energy_eV": {"r²SCAN": 227.76, "RPBE": 227.75, "PBEsol": 227.76}, "shifts": [{"from": "the substrate's own line", "eV": {"r²SCAN": -0.13, "RPBE": -0.15, "PBEsol": -0.14}, "initial-state_part_in_r²SCAN_eV": -0.01, "final-state_part_in_r²SCAN_eV": -0.12}], "in_r²SCAN": {"bader_charge_without_and_with_the_hole_e": [0.29, -0.14], "correction_for_the_hole's_images_already_included_eV": 0.0}}, {"line": "O 1s", "atom": "O9", "which_is": "surface O bonded to H and 2 Mo", "atoms_like_it_with_itself": 1, "bond_lengths_ang": {"H": [0.97], "Mo": [2.08, 2.11]}, "hydrogen_bonds": ["donated to O, 1.88 Å from the H"], "height_over_the_clean_face's_outermost_heavy_atom_ang": 0.5, "binding_energy_eV": {"r²SCAN": 531.02, "RPBE": 531.06, "PBEsol": 531.18}, "in_r²SCAN": {"bader_charge_without_and_with_the_hole_e": [-1.23, -0.82], "correction_for_the_hole's_images_already_included_eV": 0.0}}, {"line": "Mo 3d5/2", "atom": "Mo10", "which_is": "surface Mo bonded to O and 10 Mo, and to O of the species", "atoms_like_it_with_itself": 1, "bond_lengths_ang": {"O": [2.1], "Mo": "2.62 to 3.27", "species O": [2.16]}, "height_over_the_clean_face's_outermost_heavy_atom_ang": -1.1, "binding_energy_eV": {"r²SCAN": 228.24, "RPBE": 228.19, "PBEsol": 228.19}, "shifts": [{"from": "the substrate's own line", "eV": {"r²SCAN": 0.34, "RPBE": 0.29, "PBEsol": 0.3}, "initial-state_part_in_r²SCAN_eV": 0.47, "final-state_part_in_r²SCAN_eV": -0.13}], "in_r²SCAN": {"bader_charge_without_and_with_the_hole_e": [0.58, 0.14], "correction_for_the_hole's_images_already_included_eV": 0.0}}, {"line": "Mo 3d5/2", "atom": "Mo11", "which_is": "surface Mo bonded to 2 O and 10 Mo, and to O of the species", "atoms_like_it_with_itself": 1, "bond_lengths_ang": {"O": [2.05, 2.08], "Mo": "2.62 to 3.19", "species O": [2.25]}, "height_over_the_clean_face's_outermost_heavy_atom_ang": -1.1, "binding_energy_eV": {"r²SCAN": 228.37, "RPBE": 228.33, "PBEsol": 228.33}, "shifts": [{"from": "the substrate's own line", "eV": {"r²SCAN": 0.48, "RPBE": 0.43, "PBEsol": 0.44}, "initial-state_part_in_r²SCAN_eV": 0.57, "final-state_part_in_r²SCAN_eV": -0.09}], "in_r²SCAN": {"bader_charge_without_and_with_the_hole_e": [0.79, 0.33], "correction_for_the_hole's_images_already_included_eV": 0.0}}], "agreement_of_the_functionals": {"shifts_whose_sign_they_agree_on": 8, "shifts_whose_sign_they_disagree_on": 0, "other_shifts_within_0.1_eV_of_zero_in_one_or_more": 2, "their_mean_span": "0.10 eV, or 22% of the shifts' mean size"}, "clean_face's_top_atoms'_binding_energies_in_r²SCAN_eV": ["O bonded to 3 Mo, 0.0 Å deep: 530.12", "Mo bonded to 2 O and 10 Mo, 1.1 Å deep: 228.29", "Mo bonded to O and 10 Mo, 1.2 Å deep: 228.05", "Mo bonded to 14 Mo, 3.4 Å deep: 228.01"], "structure": {"about": "In Å, with z along the outward normal. The atoms with lines are numbered, and the rest of the species and the slab's nearest atoms follow.", "cell_ang": [[13.704, 0.0, 0.0], [-5.41, 13.261, 0.0], [0.0, 0.0, 23.0]], "atoms": ["P1 0.00 0.00 0.00", "O2 -0.78 0.89 -1.01", "C3 0.92 1.04 1.11", "O4 0.90 -0.97 -0.77", "O5 -1.05 -0.79 0.85", "C6 1.13 3.32 2.17", "C7 0.43 4.65 2.45", "Mo8 0.97 -0.96 -2.92", "O9 0.28 -3.58 -1.18", "Mo10 -1.68 0.06 -2.78", "Mo11 0.02 2.04 -2.77", "C 0.20 2.34 1.47", "H 0.08 5.10 1.52", "H -0.43 4.51 3.10", "H 1.11 5.36 2.93", "H 1.50 2.89 3.11", "H 2.00 3.49 1.53", "H -0.67 2.12 2.11", "H -0.19 2.80 0.56", "H 1.85 1.27 0.58", "H 1.18 0.44 1.99", "H -1.62 -1.30 0.23", "H 0.63 -2.82 -0.67", "O -1.90 -1.67 -1.61", "O 1.70 2.48 -1.68", "Mo -1.03 -3.15 -2.75", "O -0.88 3.56 -1.68", "Mo 1.48 -4.13 -2.82", "Mo 2.57 1.02 -2.85", "Mo -4.12 1.02 -2.88", "Mo 0.42 0.49 -5.05", "Mo 3.36 -2.05 -2.87", "Mo 1.15 -2.58 -5.02", "Mo -2.50 3.08 -2.82", "Mo -2.07 1.52 -5.06", "Mo -0.29 3.57 -5.04", "Mo -1.36 -1.55 -5.00", "Mo -3.54 -2.06 -2.81", "Mo 1.99 4.09 -2.87", "O 3.12 -3.65 -1.68", "Mo 2.97 -0.53 -5.10", "O -4.44 -0.60 -1.68", "Mo -0.51 5.11 -2.89", "Mo -0.16 -6.16 -2.89", "Mo -3.87 -0.53 -5.02", "Mo 2.23 2.53 -5.02"]}, "run_times": ["the ground state of a slab in VASP, in PBEsol and then RPBE and then r²SCAN (136 atoms): 16,540 s on 16 vCPUs (AMD EPYC).", "a core hole of a slab in VASP, in PBEsol and then RPBE and then r²SCAN, 11 runs (136 atoms): 10,557 to 19,095 s each on 16 vCPUs (AMD EPYC, Intel Xeon)."]}